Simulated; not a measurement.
{"formula": "Cs2CuNi3F12", "space_group": "R-3m", "property": "magnetic ground state among collinear orders", "method": {"name": "r²SCAN+U (U = 3 eV on Cu and 2.4 eV on Ni)", "program": "dft", "known_error": "On oxides and halides with a U in our tests, it told rightly whether a magnet has a net moment or is an antiferromagnet in 158 of 184, missed measured ordered moments by 0.3 μB on average, and gave an order to 10 of 11 that really have none. Its competing phases and elements may have used any of our builds. Put on one zero, their energies agreed within 0.13 meV per atom in nine of ten, but about one magnetic run in fifty ended in another state."}, "notes": ["The moments are spins alone, and a site's is that within a sphere whose radius is about 0.4 of its atom's shortest bond.", "A label such as F1 counts that element's sites, in the structure's order.", "The polarisation is averaged over about 0.1 eV."], "caution": "Some of these results are doubtful; see the notes after them.", "values": {"magnetic_order": "ferrimagnetic", "kind_of_order_is_decided_in_this_method": true, "net_moment_μB_per_formula_unit": 3.0, "magnetisation_T": 0.13, "site_moments_μB": {"Cu": -1.18, "Ni": 1.5, "F1": -0.08}, "spin_polarisation_at_fermi_level_percent": 100, "whole_band_gap_of_the_insulating_spin_eV": 4.45, "list_of_orders": [{"order": "the ground state's order (spins opposed in none of the Ni–Ni pairs at 3.57 Å, all of the Cu–Ni pairs at 3.63 Å and none of the Ni–Ni pairs at 6.18 Å)", "energy_meV_per_magnetic_atom": -63}, {"order": "spins opposed in none of the Ni–Ni pairs at 3.57 Å, half of the Cu–Ni pairs at 3.63 Å and none of the Ni–Ni pairs at 6.18 Å", "energy_meV_per_magnetic_atom": -33}, {"order": "parallel spins", "energy_meV_per_magnetic_atom": 0}]}, "structure": {"cell": {"a": 7.138, "c": 17.896}, "sites": [["Cs", "6c", 0, 0, 0.3748], ["Cu", "3a", 0, 0, 0], ["Ni", "9d", 0.5, 0, 0.5], ["F", "18h", 0.1267, 0.8733, 0.9406], ["F", "18h", 0.1286, 0.8714, 0.1903]], "relaxed_in": "r²SCAN+U (U = 3 eV on Cu and 2.4 eV on Ni)", "starting_structure": "a calculated one from the Alexandria database"}, "ground_state": {"method": "r²SCAN+U", "program": "dft", "energy_above_hull_meV_per_atom": 0}, "notes_on_the_results": {"notes": ["By their coarse meshes of k-points, the list's energies can be several meV off.", "Spins are parallel out to 3.57 Å, and opposed in all of the Cu–Ni pairs at 3.63 Å.", "This is the lowest state found from nine collinear starts. The list's distances and energies, per Cu or Ni atom, are from rougher runs with fewer k-points, on the structure relaxed from parallel spins. With the two compared states relaxed and with the full k-points, this state lies 68 meV per Cu or Ni atom below parallel spins. The list leaves out further states, from +8.7 up.", "The electrons with a U may settle in several states, and this is the lowest that a search found in this cell.", "It is a half-metal, with its gap in the minority spin.", "The crystal comes out as a metal with its U, which suits insulators: a U favours moments, and an order of charges or orbitals that would open a gap can be missed."]}}